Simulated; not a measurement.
{"series": "Capture at the levels of F_O–N_O in Hf₀.₅Zr₀.₅O₂ in hafnia's polar orthorhombic form, with Hf and Zr in alternate (001) planes", "what_changes": "the charge", "about": "These values are gathered from the members' own records, and the series may have further members that aren't given here. A pair of members is compared in the methods that have both. The methods disagree on it if two put it in opposite orders, each by more than any stated margin, and it's otherwise too close to tell if one is within that margin. Signs are counted likewise. A percentage is null where the mean size is within the margin. Agreement between methods doesn't show that they're right.", "quantities": [{"quantity": "the level above the valence band, in eV", "methods_and_checks": ["DFT, in supercells of 120 to 224 sites, with the screened hybrid HSE06, r²SCAN with 1/ε∞ of exact exchange (DD-r²SCAN), the middle-range hybrid HISS and plain r²SCAN. Each has its own band edges and its own curves, along the line between the two charges' minima. A small v is a vacancy. HSE06's levels passed their lab check, missing 55 measured ones, mostly in Si, Ge and GaN, by 0.13 eV on average (10% of the gap), while HISS's and r²SCAN's failed it. HSE06's differences within a host missed by 0.14 eV, nearly their own mean size, its only three in oxides were about 0.4 eV too shallow, and no gate oxide or silicon nitride was checked."], "members": [{"member": "(+2/+1)", "note": "It lies on site 1 of O's 4 kinds (1 Hf and 2 Zr at a mean 2.11 Å in the crystal) and site 2 of O's 4 kinds (2 Hf and 1 Zr at a mean 2.11 Å in the crystal). +1 is never the stable charge. Its own record has further notes.", "HSE06": 1.82, "DD-r²SCAN": 1.91, "HISS": 2.24, "r²SCAN": 0.8}, {"member": "(0/-1)", "note": "It lies on site 1 of O's 4 kinds (1 Hf and 2 Zr at a mean 2.11 Å in the crystal) and site 4 of O's 4 kinds (2 Hf and 2 Zr at a mean 2.19 Å in the crystal). It's outside the gap in r²SCAN.", "HSE06": 5.37, "DD-r²SCAN": 5.78, "HISS": 6.06, "r²SCAN": 4.52}], "agreement": {"margin": 0.03, "all methods": {"on_each_member's_sign": {"agree": 2, "disagree": 0}, "on_each_pair's_order": {"disagree": 0}}, "DD-r²SCAN against HSE06": {"on_each_member's_sign": {"agree": 2, "disagree": 0}, "on_each_pair's_order": {"disagree": 0}, "mean_difference": 0.25, "mean_absolute_difference_as_percent_of_the_mean_size": 7.0, "mean_absolute_difference_in_changes_between_members_as_percent_of_their_mean_size": 9.0}, "HISS against HSE06": {"on_each_member's_sign": {"agree": 2, "disagree": 0}, "on_each_pair's_order": {"disagree": 0}, "mean_difference": 0.555, "mean_absolute_difference_as_percent_of_the_mean_size": 15.4, "mean_absolute_difference_in_changes_between_members_as_percent_of_their_mean_size": 7.6}, "r²SCAN against HSE06": {"on_each_member's_sign": {"agree": 2, "disagree": 0}, "on_each_pair's_order": {"disagree": 0}, "mean_difference": -0.935, "mean_absolute_difference_as_percent_of_the_mean_size": 26.0, "mean_absolute_difference_in_changes_between_members_as_percent_of_their_mean_size": 4.8}}}, {"quantity": "the mean of the two charges' relaxation energies, in eV", "methods_and_checks": ["DFT, in supercells of 120 to 224 sites, with the screened hybrid HSE06, r²SCAN with 1/ε∞ of exact exchange (DD-r²SCAN), the middle-range hybrid HISS and plain r²SCAN. Each has its own band edges and its own curves, along the line between the two charges' minima. A small v is a vacancy. These missed their lab check: 20 in HSE06, mostly in GaN, were too large by 0.17 eV on average (53% of their mean), as an offset and not a factor, though changes within a host were good to 28%."], "members": [{"member": "(+2/+1)", "note": "It lies on site 1 of O's 4 kinds (1 Hf and 2 Zr at a mean 2.11 Å in the crystal) and site 2 of O's 4 kinds (2 Hf and 1 Zr at a mean 2.11 Å in the crystal). +1 is never the stable charge. Its own record has further notes. r²SCAN's rests on an extended curve.", "HSE06": 3.03, "DD-r²SCAN": 3.16, "HISS": 3.38, "r²SCAN": 2.77}, {"member": "(0/-1)", "note": "It lies on site 1 of O's 4 kinds (1 Hf and 2 Zr at a mean 2.11 Å in the crystal) and site 4 of O's 4 kinds (2 Hf and 2 Zr at a mean 2.19 Å in the crystal). HSE06's, DD-r²SCAN's, HISS's and r²SCAN's rest on an extended curve.", "HSE06": 0.92, "DD-r²SCAN": 0.97, "HISS": 0.97}]}, {"quantity": "the classical barrier to capturing an electron, in eV, where the level is in the gap and the curves give one under 2.5", "methods_and_checks": ["DFT, in supercells of 120 to 224 sites, with the screened hybrid HSE06, r²SCAN with 1/ε∞ of exact exchange (DD-r²SCAN), the middle-range hybrid HISS and plain r²SCAN. Each has its own band edges and its own curves, along the line between the two charges' minima. A small v is a vacancy. These missed their lab check: half of 16 in HSE06 were 0.12 to 2.3 eV where the measured activation energy is under 0.09, so a high one doesn't show that the real capture is slow."], "members": [{"member": "(+2/+1)", "note": "It lies on site 1 of O's 4 kinds (1 Hf and 2 Zr at a mean 2.11 Å in the crystal) and site 2 of O's 4 kinds (2 Hf and 1 Zr at a mean 2.11 Å in the crystal). +1 is never the stable charge. Its own record has further notes. HSE06's, DD-r²SCAN's, HISS's and r²SCAN's rest on an extended curve.", "HSE06": 0.01, "DD-r²SCAN": 0.0, "HISS": 0.02, "r²SCAN": 0.01}, {"member": "(0/-1)", "note": "It lies on site 1 of O's 4 kinds (1 Hf and 2 Zr at a mean 2.11 Å in the crystal) and site 4 of O's 4 kinds (2 Hf and 2 Zr at a mean 2.19 Å in the crystal). HSE06's, DD-r²SCAN's and HISS's rest on an extended curve.", "DD-r²SCAN": 0.03, "HISS": 0.07}]}]}